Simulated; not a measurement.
{"series": "Capture at the (+3/+2) level of Mo_In in bixbyite In₂O₃, alone and with a neighbouring defect", "what_changes": "the neighbour", "about": "These values are gathered from the members' own records, and the series may have further members that aren't given here. A pair of members is compared in the methods that have both. The methods disagree on it if two put it in opposite orders, each by more than any stated margin, and it's otherwise too close to tell if one is within that margin. Signs are counted likewise. A percentage is null where the mean size is within the margin. Agreement between methods doesn't show that they're right.", "quantities": [{"quantity": "the level above the valence band, in eV", "methods_and_checks": ["DFT, in supercells of 120 to 224 sites, with the screened hybrid HSE06, r²SCAN with 1/ε∞ of exact exchange (DD-r²SCAN), the middle-range hybrid HISS and plain r²SCAN. Each has its own band edges and its own curves, along the line between the two charges' minima. A small v is a vacancy. HSE06's levels passed their lab check, missing 55 measured ones, mostly in Si, Ge and GaN, by 0.13 eV on average (10% of the gap), while HISS's and r²SCAN's failed it. HSE06's differences within a host missed by 0.14 eV, nearly their own mean size, its only three in oxides were about 0.4 eV too shallow, and no gate oxide or silicon nitride was checked."], "members": [{"member": "Mo_In", "note": "It lies on site 2 of In's 2 kinds (6 O at a mean 2.19 Å in the crystal).", "HSE06": 1.61, "DD-r²SCAN": 1.92, "HISS": 1.81, "r²SCAN": 1.06}, {"member": "Mo_In–v_In", "note": "It lies on site 2 of In's 2 kinds (6 O at a mean 2.19 Å in the crystal) and site 2 of In's 2 kinds (6 O at a mean 2.19 Å in the crystal). +2 is never the stable charge. Its own record has further notes.", "HSE06": 1.41, "DD-r²SCAN": 1.88, "HISS": 1.92, "r²SCAN": 0.58}, {"member": "Mo_In–H_i", "note": "It lies on site 2 of In's 2 kinds (6 O at a mean 2.19 Å in the crystal). Its own record has further notes.", "HSE06": 2.0, "DD-r²SCAN": 2.29, "HISS": 2.25, "r²SCAN": 1.38}, {"member": "Mo_In–N_O", "note": "It lies on site 2 of In's 2 kinds (6 O at a mean 2.19 Å in the crystal). +3 is never the stable charge. Its own record has further notes. It's outside the gap in r²SCAN.", "HSE06": 0.07, "DD-r²SCAN": 0.56, "HISS": 0.52, "r²SCAN": -0.54}, {"member": "Mo_In–O_i", "note": "It lies on site 2 of In's 2 kinds (6 O at a mean 2.19 Å in the crystal). +2 is never the stable charge.", "HSE06": 1.45, "DD-r²SCAN": 1.76, "HISS": 1.64, "r²SCAN": 0.93}, {"member": "F_O–Mo_In", "note": "It lies on site 2 of In's 2 kinds (6 O at a mean 2.19 Å in the crystal). Its own record has further notes.", "HSE06": 1.98, "DD-r²SCAN": 2.28, "HISS": 2.24, "r²SCAN": 1.36}, {"member": "Al_In–Mo_In", "note": "It lies on site 1 of In's 2 kinds (6 O at a mean 2.18 Å in the crystal) and site 2 of In's 2 kinds (6 O at a mean 2.19 Å in the crystal). Its own record has further notes.", "HSE06": 1.73, "DD-r²SCAN": 2.05, "HISS": 1.94, "r²SCAN": 1.17}, {"member": "Mo_In–Si_In", "note": "It lies on site 2 of In's 2 kinds (6 O at a mean 2.19 Å in the crystal) and site 2 of In's 2 kinds (6 O at a mean 2.19 Å in the crystal). Its own record has further notes.", "HSE06": 2.27, "DD-r²SCAN": 2.58, "HISS": 2.53, "r²SCAN": 1.66}, {"member": "Ga_In–Mo_In", "note": "It lies on site 2 of In's 2 kinds (6 O at a mean 2.19 Å in the crystal) and site 2 of In's 2 kinds (6 O at a mean 2.19 Å in the crystal).", "HSE06": 1.66, "DD-r²SCAN": 1.97, "HISS": 1.86, "r²SCAN": 1.11}, {"member": "Mo_In–Zr_In", "note": "It lies on site 2 of In's 2 kinds (6 O at a mean 2.19 Å in the crystal) and site 2 of In's 2 kinds (6 O at a mean 2.19 Å in the crystal). Its own record has further notes.", "HSE06": 1.99, "DD-r²SCAN": 2.28, "HISS": 2.24, "r²SCAN": 1.38}, {"member": "Mo_In–Sn_In", "note": "It lies on site 2 of In's 2 kinds (6 O at a mean 2.19 Å in the crystal) and site 2 of In's 2 kinds (6 O at a mean 2.19 Å in the crystal). Its own record has further notes.", "HSE06": 1.99, "DD-r²SCAN": 2.28, "HISS": 2.24, "r²SCAN": 1.37}, {"member": "Hf_In–Mo_In", "note": "It lies on site 2 of In's 2 kinds (6 O at a mean 2.19 Å in the crystal) and site 2 of In's 2 kinds (6 O at a mean 2.19 Å in the crystal). Its own record has further notes.", "HSE06": 1.98, "DD-r²SCAN": 2.27, "HISS": 2.23, "r²SCAN": 1.37}], "agreement": {"margin": 0.03, "all methods": {"on_each_member's_sign": {"agree": 11, "disagree": 1}, "on_each_pair's_order": {"agree": 52, "disagree": 3, "too_close_to_tell": 11}}, "DD-r²SCAN against HSE06": {"on_each_member's_sign": {"agree": 12, "disagree": 0}, "on_each_pair's_order": {"agree": 55, "disagree": 1, "too_close_to_tell": 10}, "mean_difference": 0.332, "mean_absolute_difference_as_percent_of_the_mean_size": 19.8, "mean_absolute_difference_in_changes_between_members_as_percent_of_their_mean_size": 11.4}, "HISS against HSE06": {"on_each_member's_sign": {"agree": 12, "disagree": 0}, "on_each_pair's_order": {"agree": 52, "disagree": 3, "too_close_to_tell": 11}, "mean_difference": 0.273, "mean_absolute_difference_as_percent_of_the_mean_size": 16.3, "mean_absolute_difference_in_changes_between_members_as_percent_of_their_mean_size": 17.7}, "r²SCAN against HSE06": {"on_each_member's_sign": {"agree": 11, "disagree": 1}, "on_each_pair's_order": {"agree": 56, "disagree": 0, "too_close_to_tell": 10}, "mean_difference": -0.609, "mean_absolute_difference_as_percent_of_the_mean_size": 36.3, "mean_absolute_difference_in_changes_between_members_as_percent_of_their_mean_size": 13.3}}}, {"quantity": "the mean of the two charges' relaxation energies, in eV", "methods_and_checks": ["DFT, in supercells of 120 to 224 sites, with the screened hybrid HSE06, r²SCAN with 1/ε∞ of exact exchange (DD-r²SCAN), the middle-range hybrid HISS and plain r²SCAN. Each has its own band edges and its own curves, along the line between the two charges' minima. A small v is a vacancy. These missed their lab check: 20 in HSE06, mostly in GaN, were too large by 0.17 eV on average (53% of their mean), as an offset and not a factor, though changes within a host were good to 28%."], "members": [{"member": "Mo_In", "note": "It lies on site 2 of In's 2 kinds (6 O at a mean 2.19 Å in the crystal). r²SCAN's rests on an extended curve.", "HSE06": 0.89, "DD-r²SCAN": 0.94, "HISS": 1.02, "r²SCAN": 0.72}, {"member": "Mo_In–v_In", "note": "It lies on site 2 of In's 2 kinds (6 O at a mean 2.19 Å in the crystal) and site 2 of In's 2 kinds (6 O at a mean 2.19 Å in the crystal). +2 is never the stable charge. Its own record has further notes. r²SCAN's rests on an extended curve.", "HSE06": 1.43, "DD-r²SCAN": 1.51, "HISS": 1.6, "r²SCAN": 1.13}, {"member": "Mo_In–H_i", "note": "It lies on site 2 of In's 2 kinds (6 O at a mean 2.19 Å in the crystal). Its own record has further notes. HSE06's and r²SCAN's rest on an extended curve.", "HSE06": 1.05, "DD-r²SCAN": 1.12, "HISS": 1.21, "r²SCAN": 0.82}, {"member": "Mo_In–N_O", "note": "It lies on site 2 of In's 2 kinds (6 O at a mean 2.19 Å in the crystal). +3 is never the stable charge. Its own record has further notes. HSE06's, DD-r²SCAN's and r²SCAN's rest on an extended curve.", "HSE06": 1.32, "DD-r²SCAN": 1.48, "HISS": 1.58, "r²SCAN": 1.06}, {"member": "Mo_In–O_i", "note": "It lies on site 2 of In's 2 kinds (6 O at a mean 2.19 Å in the crystal). +2 is never the stable charge. r²SCAN's rests on an extended curve.", "HSE06": 0.94, "DD-r²SCAN": 0.99, "HISS": 1.06, "r²SCAN": 0.79}, {"member": "F_O–Mo_In", "note": "It lies on site 2 of In's 2 kinds (6 O at a mean 2.19 Å in the crystal). Its own record has further notes. HSE06's and r²SCAN's rest on an extended curve.", "HSE06": 1.07, "DD-r²SCAN": 1.14, "HISS": 1.22, "r²SCAN": 0.84}, {"member": "Al_In–Mo_In", "note": "It lies on site 1 of In's 2 kinds (6 O at a mean 2.18 Å in the crystal) and site 2 of In's 2 kinds (6 O at a mean 2.19 Å in the crystal). Its own record has further notes. r²SCAN's rests on an extended curve.", "HSE06": 0.9, "DD-r²SCAN": 0.94, "HISS": 1.02, "r²SCAN": 0.74}, {"member": "Mo_In–Si_In", "note": "It lies on site 2 of In's 2 kinds (6 O at a mean 2.19 Å in the crystal) and site 2 of In's 2 kinds (6 O at a mean 2.19 Å in the crystal). Its own record has further notes. HSE06's, DD-r²SCAN's and r²SCAN's rest on an extended curve.", "HSE06": 1.01, "DD-r²SCAN": 1.08, "HISS": 1.17}, {"member": "Ga_In–Mo_In", "note": "It lies on site 2 of In's 2 kinds (6 O at a mean 2.19 Å in the crystal) and site 2 of In's 2 kinds (6 O at a mean 2.19 Å in the crystal). r²SCAN's rests on an extended curve.", "HSE06": 0.89, "DD-r²SCAN": 0.94, "HISS": 1.02, "r²SCAN": 0.71}, {"member": "Mo_In–Zr_In", "note": "It lies on site 2 of In's 2 kinds (6 O at a mean 2.19 Å in the crystal) and site 2 of In's 2 kinds (6 O at a mean 2.19 Å in the crystal). Its own record has further notes. HSE06's and r²SCAN's rest on an extended curve.", "HSE06": 1.01, "DD-r²SCAN": 1.09, "HISS": 1.17, "r²SCAN": 0.79}, {"member": "Mo_In–Sn_In", "note": "It lies on site 2 of In's 2 kinds (6 O at a mean 2.19 Å in the crystal) and site 2 of In's 2 kinds (6 O at a mean 2.19 Å in the crystal). Its own record has further notes. HSE06's and r²SCAN's rest on an extended curve.", "HSE06": 1.05, "DD-r²SCAN": 1.12, "HISS": 1.2, "r²SCAN": 0.83}, {"member": "Hf_In–Mo_In", "note": "It lies on site 2 of In's 2 kinds (6 O at a mean 2.19 Å in the crystal) and site 2 of In's 2 kinds (6 O at a mean 2.19 Å in the crystal). Its own record has further notes. HSE06's and r²SCAN's rest on an extended curve.", "HSE06": 1.02, "DD-r²SCAN": 1.09, "HISS": 1.18, "r²SCAN": 0.8}]}, {"quantity": "the classical barrier to capturing an electron, in eV, where the level is in the gap and the curves give one under 2.5", "methods_and_checks": ["DFT, in supercells of 120 to 224 sites, with the screened hybrid HSE06, r²SCAN with 1/ε∞ of exact exchange (DD-r²SCAN), the middle-range hybrid HISS and plain r²SCAN. Each has its own band edges and its own curves, along the line between the two charges' minima. A small v is a vacancy. These missed their lab check: half of 16 in HSE06 were 0.12 to 2.3 eV where the measured activation energy is under 0.09, so a high one doesn't show that the real capture is slow."], "members": [{"member": "Mo_In", "note": "It lies on site 2 of In's 2 kinds (6 O at a mean 2.19 Å in the crystal). HSE06's, DD-r²SCAN's and r²SCAN's rest on an extended curve.", "HSE06": 0.0, "r²SCAN": 0.0}, {"member": "Mo_In–v_In", "note": "It lies on site 2 of In's 2 kinds (6 O at a mean 2.19 Å in the crystal) and site 2 of In's 2 kinds (6 O at a mean 2.19 Å in the crystal). +2 is never the stable charge. Its own record has further notes. DD-r²SCAN's rests on an extended curve.", "HSE06": 0.01, "DD-r²SCAN": 0.0, "HISS": 0.0, "r²SCAN": 0.0}, {"member": "Mo_In–H_i", "note": "It lies on site 2 of In's 2 kinds (6 O at a mean 2.19 Å in the crystal). Its own record has further notes. HSE06's, DD-r²SCAN's and r²SCAN's rest on an extended curve.", "HSE06": 0.05, "DD-r²SCAN": 0.0, "HISS": 0.0, "r²SCAN": 0.08}, {"member": "Mo_In–N_O", "note": "It lies on site 2 of In's 2 kinds (6 O at a mean 2.19 Å in the crystal). +3 is never the stable charge. Its own record has further notes."}, {"member": "Mo_In–O_i", "note": "It lies on site 2 of In's 2 kinds (6 O at a mean 2.19 Å in the crystal). +2 is never the stable charge. HSE06's and r²SCAN's rest on an extended curve.", "HSE06": 0.01, "r²SCAN": 0.0}, {"member": "F_O–Mo_In", "note": "It lies on site 2 of In's 2 kinds (6 O at a mean 2.19 Å in the crystal). Its own record has further notes. HSE06's, DD-r²SCAN's, HISS's and r²SCAN's rest on an extended curve.", "HSE06": 0.05, "DD-r²SCAN": 0.0, "HISS": 0.0, "r²SCAN": 0.08}, {"member": "Al_In–Mo_In", "note": "It lies on site 1 of In's 2 kinds (6 O at a mean 2.18 Å in the crystal) and site 2 of In's 2 kinds (6 O at a mean 2.19 Å in the crystal). Its own record has further notes. DD-r²SCAN's and r²SCAN's rest on an extended curve.", "HSE06": 0.0, "DD-r²SCAN": 0.07, "HISS": 0.07, "r²SCAN": 0.02}, {"member": "Mo_In–Si_In", "note": "It lies on site 2 of In's 2 kinds (6 O at a mean 2.19 Å in the crystal) and site 2 of In's 2 kinds (6 O at a mean 2.19 Å in the crystal). Its own record has further notes. HSE06's, DD-r²SCAN's and r²SCAN's rest on an extended curve.", "DD-r²SCAN": 0.01, "HISS": 0.01}, {"member": "Ga_In–Mo_In", "note": "It lies on site 2 of In's 2 kinds (6 O at a mean 2.19 Å in the crystal) and site 2 of In's 2 kinds (6 O at a mean 2.19 Å in the crystal). HSE06's, DD-r²SCAN's and r²SCAN's rest on an extended curve.", "HSE06": 0.0, "DD-r²SCAN": 0.09, "r²SCAN": 0.01}, {"member": "Mo_In–Zr_In", "note": "It lies on site 2 of In's 2 kinds (6 O at a mean 2.19 Å in the crystal) and site 2 of In's 2 kinds (6 O at a mean 2.19 Å in the crystal). Its own record has further notes. HSE06's, DD-r²SCAN's, HISS's and r²SCAN's rest on an extended curve.", "HSE06": 0.04, "DD-r²SCAN": 0.0, "HISS": 0.0, "r²SCAN": 0.07}, {"member": "Mo_In–Sn_In", "note": "It lies on site 2 of In's 2 kinds (6 O at a mean 2.19 Å in the crystal) and site 2 of In's 2 kinds (6 O at a mean 2.19 Å in the crystal). Its own record has further notes. HSE06's, DD-r²SCAN's, HISS's and r²SCAN's rest on an extended curve.", "HSE06": 0.05, "DD-r²SCAN": 0.0, "HISS": 0.0, "r²SCAN": 0.08}, {"member": "Hf_In–Mo_In", "note": "It lies on site 2 of In's 2 kinds (6 O at a mean 2.19 Å in the crystal) and site 2 of In's 2 kinds (6 O at a mean 2.19 Å in the crystal). Its own record has further notes. HSE06's, DD-r²SCAN's, HISS's and r²SCAN's rest on an extended curve.", "HSE06": 0.04, "DD-r²SCAN": 0.0, "HISS": 0.0, "r²SCAN": 0.07}]}, {"quantity": "the classical barrier to capturing a hole, in eV, where the level is in the gap and the curves give one under 2.5", "methods_and_checks": ["DFT, in supercells of 120 to 224 sites, with the screened hybrid HSE06, r²SCAN with 1/ε∞ of exact exchange (DD-r²SCAN), the middle-range hybrid HISS and plain r²SCAN. Each has its own band edges and its own curves, along the line between the two charges' minima. A small v is a vacancy. These missed their lab check: half of 16 in HSE06 were 0.12 to 2.3 eV where the measured activation energy is under 0.09, so a high one doesn't show that the real capture is slow."], "members": [{"member": "Mo_In", "note": "It lies on site 2 of In's 2 kinds (6 O at a mean 2.19 Å in the crystal).", "r²SCAN": 0.04}, {"member": "Mo_In–v_In", "note": "It lies on site 2 of In's 2 kinds (6 O at a mean 2.19 Å in the crystal) and site 2 of In's 2 kinds (6 O at a mean 2.19 Å in the crystal). +2 is never the stable charge. Its own record has further notes. DD-r²SCAN's and r²SCAN's rest on an extended curve.", "HSE06": 0.0, "DD-r²SCAN": 0.03, "HISS": 0.02, "r²SCAN": 0.07}, {"member": "Mo_In–H_i", "note": "It lies on site 2 of In's 2 kinds (6 O at a mean 2.19 Å in the crystal). Its own record has further notes. HSE06's, DD-r²SCAN's, HISS's and r²SCAN's rest on an extended curve.", "r²SCAN": 0.08}, {"member": "Mo_In–N_O", "note": "It lies on site 2 of In's 2 kinds (6 O at a mean 2.19 Å in the crystal). +3 is never the stable charge. Its own record has further notes."}, {"member": "Mo_In–O_i", "note": "It lies on site 2 of In's 2 kinds (6 O at a mean 2.19 Å in the crystal). +2 is never the stable charge.", "r²SCAN": 0.01}, {"member": "F_O–Mo_In", "note": "It lies on site 2 of In's 2 kinds (6 O at a mean 2.19 Å in the crystal). Its own record has further notes. HSE06's, DD-r²SCAN's, HISS's and r²SCAN's rest on an extended curve.", "r²SCAN": 0.06}, {"member": "Al_In–Mo_In", "note": "It lies on site 1 of In's 2 kinds (6 O at a mean 2.18 Å in the crystal) and site 2 of In's 2 kinds (6 O at a mean 2.19 Å in the crystal). Its own record has further notes.", "r²SCAN": 0.06}, {"member": "Mo_In–Si_In", "note": "It lies on site 2 of In's 2 kinds (6 O at a mean 2.19 Å in the crystal) and site 2 of In's 2 kinds (6 O at a mean 2.19 Å in the crystal). Its own record has further notes. HSE06's, DD-r²SCAN's, HISS's and r²SCAN's rest on an extended curve."}, {"member": "Ga_In–Mo_In", "note": "It lies on site 2 of In's 2 kinds (6 O at a mean 2.19 Å in the crystal) and site 2 of In's 2 kinds (6 O at a mean 2.19 Å in the crystal).", "r²SCAN": 0.05}, {"member": "Mo_In–Zr_In", "note": "It lies on site 2 of In's 2 kinds (6 O at a mean 2.19 Å in the crystal) and site 2 of In's 2 kinds (6 O at a mean 2.19 Å in the crystal). Its own record has further notes. HSE06's, DD-r²SCAN's, HISS's and r²SCAN's rest on an extended curve.", "r²SCAN": 0.09}, {"member": "Mo_In–Sn_In", "note": "It lies on site 2 of In's 2 kinds (6 O at a mean 2.19 Å in the crystal) and site 2 of In's 2 kinds (6 O at a mean 2.19 Å in the crystal). Its own record has further notes. HSE06's, DD-r²SCAN's, HISS's and r²SCAN's rest on an extended curve.", "r²SCAN": 0.07}, {"member": "Hf_In–Mo_In", "note": "It lies on site 2 of In's 2 kinds (6 O at a mean 2.19 Å in the crystal) and site 2 of In's 2 kinds (6 O at a mean 2.19 Å in the crystal). Its own record has further notes. HSE06's, DD-r²SCAN's, HISS's and r²SCAN's rest on an extended curve.", "r²SCAN": 0.08}]}]}